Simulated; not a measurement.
{"formula": "K2AgP", "space_group": "Cmcm", "property": "Seebeck coefficient against doping and temperature", "of": {"carriers": "holes"}, "method": {"name": "Boltzmann equation at a constant relaxation time, on HSE06's bands with spin–orbit coupling, as our own script fitted them to its levels and r²SCAN's", "program": "The DFT code and BoltzTraP2 26.3.1", "known_error": "In our only tests with gaps over 1 eV in r²SCAN, on three oxides and TiCoSb, whose gaps reach 2.2 eV, it fell short of all 14 measured coefficients, typically by a third."}, "notes": ["BoltzTraP2 interpolated the bands from 259 k-points that symmetry leaves distinct, and misses further points near the edges by about 1 meV.", "Each mass is that of one parabolic band with as many holes and the same conductivity or Seebeck coefficient.", "The values without an axis are for grains of all orientations side by side.", "While one sign of carrier conducts, the coefficient depends on how the relaxation time changes with energy, and not on its length. The second set of values has scattering in proportion to the density of states, which in doped crystals missed measurements by more, nearly always falling short, and sometimes had the wrong sign.", "Doping only moves the Fermi level in the static crystal's bands, which is crude at 10²¹ per cm³. Phonon drag and polarons are left out, and whether the crystal can be so doped or so heated isn't calculated.", "The remaining notes are on the crystal's structure and ground state.", "The gap in r²SCAN+rVV10 is typically 20 to 30% too narrow, by our tests."], "caution": "Some of these results are doubtful; see the notes after them.", "values": {"net_doping_per_cm3": [1e+18, 1e+19, 1e+20, 1e+21], "seebeck_coefficient_microvolt_per_K": {"300 K": [641, 444, 261, 122], "600 K": [760, 562, 366, 181], "900 K": [812, 614, 417, 224]}, "seebeck_coefficient_with_scattering_by_density_of_states_microvolt_per_K": {"300 K": [531, 335, 152, 55], "600 K": [668, 470, 278, 125], "900 K": [749, 552, 357, 183]}, "seebeck_coefficient_by_axis_microvolt_per_K": {"a": {"300 K": [585, 388, 202, 77], "600 K": [711, 513, 318, 150], "900 K": [779, 581, 384, 201]}, "b": {"300 K": [665, 468, 284, 128], "600 K": [754, 556, 358, 162], "900 K": [796, 597, 399, 204]}, "c": {"300 K": [654, 457, 272, 128], "600 K": [780, 582, 386, 203], "900 K": [832, 633, 436, 242]}}, "conductivity_over_relaxation_time_1e18_per_ohm_m_s": {"300 K": [0.01, 0.1, 0.99, 8.3], "600 K": [0.0079, 0.079, 0.78, 7.1], "900 K": [0.0068, 0.068, 0.67, 6.3]}, "conductivity_over_relaxation_time_by_axis_1e18_per_ohm_m_s": {"a": {"300 K": [0.0075, 0.074, 0.65, 3.2], "600 K": [0.0036, 0.036, 0.35, 2.6], "900 K": [0.0026, 0.025, 0.25, 2.2]}, "b": {"300 K": [0.01, 0.1, 1.0, 10], "600 K": [0.0088, 0.087, 0.87, 7.9], "900 K": [0.007, 0.07, 0.7, 6.4]}, "c": {"300 K": [0.013, 0.13, 1.3, 11], "600 K": [0.011, 0.11, 1.1, 11], "900 K": [0.011, 0.11, 1.1, 10]}}, "fermi_level_below_the_valence_band_top_eV": {"300 K": [-0.12, -0.06, 0.01, 0.09], "600 K": [-0.32, -0.2, -0.08, 0.06], "900 K": [-0.54, -0.36, -0.18, 0.02]}, "conductivity_mass_in_electron_masses": {"300 K": [2.7, 2.7, 2.9, 3.4], "600 K": [3.6, 3.6, 3.6, 4.0], "900 K": [4.2, 4.2, 4.2, 4.4]}, "seebeck_mass_in_electron_masses": {"300 K": [3.1, 3.2, 3.5, 4.6], "600 K": [3.9, 3.9, 4.0, 4.1], "900 K": [3.9, 3.9, 4.0, 3.9]}, "highest_power_factor_over_relaxation_time_1e10_W_per_m_K2_s": {"300 K": 12, "600 K": 23, "900 K": 32}, "doping_at_that_power_factor_per_cm3": {"300 K": 9e+20, "600 K": 1e+21, "900 K": 1e+21}, "seebeck_coefficient_at_that_power_factor_microvolt_per_K": {"300 K": 128, "600 K": 181, "900 K": 224}, "gap_of_these_bands_eV": 1.83}, "structure": {"cell": {"a": 9.729, "b": 7.679, "c": 5.873}, "sites": [["K", "8g", 0.1704, 0.3605, 0.25], ["Ag", "4a", 0, 0, 0], ["P", "4c", 0, 0.7458, 0.25]], "relaxed_in": "r²SCAN+rVV10", "starting_structure": "a measured one from the Crystallography Open Database"}, "ground_state": {"method": "r²SCAN+rVV10", "program": "dft", "energy_above_hull_meV_per_atom": 0, "magnetic_order": "none"}, "notes_on_the_results": {"notes": ["The bands are r²SCAN's, corrected by a fit to HSE06's own levels at 40 k-points. Near the edges the fit misses a point that is left out of it by about 6 meV, on average.", "The bands have a gap of 1.83 eV, against a gap of 1.45 eV in r²SCAN with spin–orbit coupling.", "Within 0.3 eV of their top, the valence bands have maxima at the zone-boundary point k = (1, 0, 0) (one valley). Here k is in the reciprocal axes of the conventional cell. Valleys with a barrier of under 15 meV between them count as one.", "The highest power factor is sought among the dopings of 10¹⁷ to 10²¹ per cm³ that give the coefficient the carriers' own sign, and leave the Fermi level within 0.5 eV of the gap. At 600 and 900 K it is still rising at one of those limits."]}, "run_times": {"this_property": ["r²SCAN single point, 2 runs (8 atoms): 6 s (48 k-points) and 10 s (180 k-points) on 4 vCPUs (AMD EPYC).", "r²SCAN single point with band energies, 2 runs (8 atoms, 48 k-points): 6 s (bands at 8 k-points) and 13 s (bands at 70 k-points) on 4 vCPUs.", "r²SCAN+SOC single point with band energies, 5 runs (8 atoms, 48 k-points): from 8 s (bands at 13 k-points) to 44 s (bands at 164 k-points) on 16 vCPUs (AMD EPYC), summing to 93 s.", "r²SCAN+SOC single point with band energies, 2 runs (8 atoms, 48 k-points): 14 s (bands at 8 k-points) and 15 s (bands at 4 k-points) on 4 vCPUs (AMD EPYC).", "Gaussian-process model of a hybrid's correction to the bands, 3 runs: 2 s each on 4 vCPUs (AMD EPYC), summing to 6 s.", "HSE06+SOC single point with band energies, 2 runs (8 atoms, 3×3×3 k-mesh, light settings): 57 s (bands at 14 k-points) and 71 s (bands at 18 k-points) on 16 vCPUs (AMD EPYC).", "BoltzTraP2, band interpolation and Boltzmann transport (8 atoms, 8 bands, 259 irreducible k-points): 11 s on 4 vCPUs (AMD EPYC).", "BoltzTraP2, band interpolation and search for valleys (8 atoms, 8 bands, 259 irreducible k-points): 7 s on 4 vCPUs (AMD EPYC).", "Together these used 65 vCPU-minutes."]}}